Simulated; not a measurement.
{"formula": "C7H7CoNO6", "space_group": "C2/c", "property": "phonon spectrum", "method": {"name": "harmonic phonons by finite displacements in r²SCAN+rVV10", "program": "The DFT code for the forces and phonopy 4.13 for the interpolation, with our own scripts for the force constants and sums", "known_error": "In our tests of r²SCAN on magnetic insulators, mostly with a U, the highest optical frequency at Γ, without any longitudinal shift, was typically 1% from the measured one and at worst 35% (17 crystals), and the entropy, which lacks the spins' part, up to 22% too low (4)."}, "notes": ["The force constants are from frozen waves at 6 distinct wavevectors, on a superlattice that is at least 14 Å across.", "The LO–TO splitting is from Born charges and ε∞ found by perturbation theory with PBEsol+U, on the crystal as relaxed in PBEsol+U, with a U of 3.32 eV on Co, so the longitudinal modes and the highest frequency are less sure than the rest.", "The optical frequencies at Γ are without the shift of the longitudinal modes.", "The sums over the modes are given whether or not the crystal survives to each temperature, and leave out anharmonicity, thermal expansion and the spins' part.", "An instability between the calculated wavevectors could be missed, as could a weak one to a uniform strain.", "The Debye temperature is that of a Debye spectrum with the same mean frequency, and can lie far from the usual one, which rests on the sound waves.", "The dispersion's lines are in the reciprocal axes of the conventional cell, and run from Γ up to the wave that doubles the primitive cell. A point with * is interpolated, which is least sure for the lowest branches, and can make a real mode imaginary. At ζ = 0 the longitudinal modes have their shift for that direction. Only the lowest and the highest modes are listed, and … stands for the rest.", "Wavevectors q are in the reciprocal axes of the conventional cell. After ≡ comes the shortest equivalent one.", "The remaining notes are on the crystal's structure and ground state.", "Without a U, the gap in r²SCAN+rVV10 of a compound with moments on an open d shell can be several times too narrow.", "r²SCAN+rVV10 can choose the wrong magnetic order, or give one to a crystal that really has none."], "values": {"has_imaginary_modes": false, "highest_frequency_cm-1": 3473, "optical_frequencies_at_gamma_cm-1": [51, 71, 86, 97, 98, 101, 109, 111, 124, 128, 128, 134, 138, 144, 146, 157, 172, 186, 192, 199, 203, 207, 209, 211, 223, 226, 228, 233, 238, 243, 251, 271, 282, 292, 294, 352, 362, 401, 409, 416, 422, 430, 434, 445, 447, 450, 452, 541, 542, 565, 566, 655, 665, 672, 677, 700, 710, 711, 713, 750, 755, 757, 772, 780, 792, 799, 801, 833, 842, 844, 852, 856, 865, 875, 878, 953, 955, 958, 960, 992, 992, 999, 1002, 1049, 1050, 1160, 1160, 1160, 1163, 1230, 1230, 1318, 1320, 1329, 1331, 1418, 1418, 1431, 1437, 1458, 1459, 1475, 1479, 1564, 1568, 1580, 1583, 1618, 1621, 1622, 1629, 1678, 1678, 1678, 1683, 3189, 3189, 3222, 3222, 3224, 3225, 3369, 3370, 3372, 3387, 3422, 3430, 3431, 3441], "highest_longitudinal_frequency_at_gamma_cm-1": 3473, "frequencies_at_zone_boundary_cm-1": {"q = (1, 0, 0) ≡ (0, 1, 0)": [35, 43, 73, 76, 76, 88, 88, 97, 109, 114, 126, 127, 130, 137, 139, 144, 168, 169, 174, 176, 182, 186, 194, 199, 202, 205, 216, 223, 229, 233, 234, 235, 249, 253, 257, 271, 304, 308, 369, 369, 397, 402, 418, 419, 424, 427, 427, 430, 446, 449, 533, 534, 581, 582, 646, 661, 686, 691, 691, 706, 707, 710, 749, 750, 760, 763, 776, 796, 800, 803, 844, 844, 846, 850, 866, 866, 871, 876, 954, 954, 966, 969, 990, 991, 999, 999, 1049, 1051, 1155, 1156, 1163, 1164, 1233, 1235, 1317, 1319, 1331, 1334, 1418, 1418, 1430, 1437, 1458, 1459, 1479, 1480, 1564, 1575, 1585, 1593, 1614, 1614, 1635, 1637, 1673, 1678, 1684, 1686, 3189, 3189, 3222, 3222, 3224, 3225, 3372, 3373, 3375, 3394, 3416, 3420, 3448, 3455], "q = (0, 0, 1/2)": [36, 36, 54, 54, 72, 72, 84, 84, 106, 106, 115, 115, 135, 135, 137, 137, 149, 149, 168, 168, 188, 188, 205, 205, 206, 206, 215, 215, 224, 224, 242, 242, 252, 252, 275, 275, 292, 292, 348, 348, 413, 413, 424, 424, 434, 434, 445, 445, 452, 452, 542, 542, 566, 566, 659, 659, 674, 674, 703, 703, 714, 714, 754, 754, 772, 772, 788, 788, 801, 801, 843, 843, 847, 847, 862, 862, 872, 872, 955, 955, 959, 959, 992, 992, 1000, 1000, 1049, 1049, 1160, 1160, 1162, 1162, 1230, 1230, 1319, 1319, 1330, 1330, 1418, 1418, 1433, 1433, 1459, 1459, 1477, 1477, 1573, 1573, 1579, 1579, 1620, 1620, 1625, 1625, 1677, 1677, 1682, 1682, 3189, 3189, 3222, 3222, 3224, 3224, 3371, 3371, 3385, 3385, 3426, 3426, 3437, 3437], "q = (1/2, 1/2, 0)": [43, 52, 70, 71, 85, 90, 101, 106, 112, 122, 125, 131, 138, 139, 144, 147, 153, 157, 167, 171, 178, 182, 194, 198, 210, 215, 216, 219, 222, 227, 233, 233, 253, 257, 261, 265, 309, 316, 364, 367, 381, 383, 406, 409, 431, 432, 441, 443, 452, 452, 531, 532, 582, 582, 650, 662, 678, 685, 700, 705, 711, 715, 756, 757, 764, 765, 780, 785, 801, 808, 841, 844, 845, 848, 859, 866, 872, 877, 955, 955, 963, 966, 990, 992, 1000, 1000, 1049, 1051, 1158, 1158, 1162, 1163, 1230, 1232, 1318, 1320, 1330, 1333, 1419, 1423, 1431, 1434, 1460, 1462, 1477, 1480, 1569, 1570, 1587, 1597, 1617, 1619, 1625, 1629, 1673, 1679, 1682, 1685, 3189, 3189, 3222, 3222, 3224, 3224, 3370, 3370, 3380, 3390, 3424, 3429, 3430, 3454], "q = (1/2, 1/2, 1/2)": [50, 72, 74, 78, 80, 95, 97, 98, 115, 116, 120, 135, 137, 137, 147, 149, 158, 162, 166, 171, 180, 184, 193, 199, 200, 211, 216, 217, 221, 228, 233, 236, 253, 255, 260, 268, 308, 313, 348, 351, 382, 385, 419, 425, 430, 439, 442, 443, 451, 452, 531, 532, 581, 582, 654, 655, 678, 683, 699, 701, 712, 715, 752, 754, 767, 768, 786, 795, 803, 804, 839, 842, 849, 853, 859, 862, 867, 875, 955, 955, 964, 965, 991, 991, 1000, 1001, 1049, 1050, 1158, 1158, 1162, 1163, 1231, 1231, 1319, 1319, 1331, 1331, 1418, 1424, 1432, 1432, 1461, 1461, 1477, 1479, 1564, 1573, 1587, 1592, 1617, 1618, 1622, 1628, 1674, 1676, 1681, 1688, 3189, 3189, 3222, 3222, 3224, 3224, 3367, 3376, 3377, 3385, 3424, 3427, 3439, 3441], "q = (1, 0, 1/2) ≡ (0, 1, 1/2)": [57, 57, 73, 73, 80, 80, 104, 104, 116, 116, 117, 117, 128, 128, 149, 149, 169, 169, 176, 176, 181, 181, 199, 199, 202, 202, 218, 218, 232, 232, 238, 238, 248, 248, 260, 260, 308, 308, 343, 343, 418, 418, 422, 422, 428, 428, 429, 429, 448, 448, 534, 534, 582, 582, 653, 653, 688, 688, 695, 695, 709, 709, 751, 751, 761, 761, 793, 793, 804, 804, 842, 842, 850, 850, 865, 865, 871, 871, 955, 955, 968, 968, 991, 991, 999, 999, 1050, 1050, 1155, 1155, 1164, 1164, 1234, 1234, 1318, 1318, 1332, 1332, 1418, 1418, 1433, 1433, 1459, 1459, 1479, 1479, 1568, 1568, 1588, 1588, 1614, 1614, 1634, 1634, 1675, 1675, 1685, 1685, 3189, 3189, 3222, 3222, 3224, 3224, 3373, 3373, 3380, 3380, 3419, 3419, 3449, 3449]}, "dispersion_cm-1": {"(ζ, 0, 0)": {"ζ = 0": [0, 0, 0, 51, 71, 86, 98, 99, 101, 111, 114, 125, 128, 128, 134, 138, 144, "…", 3387, 3422, 3430, 3432, 3441], "ζ = 1/2*": [35, 58, 70, 70, 81, 96, 104, 104, 111, 115, 123, 129, 135, 136, 148, "…", 3388, 3422, 3422, 3437, 3449], "ζ = 1": [35, 43, 73, 76, 76, 88, 88, 97, 109, 114, 126, 127, 130, 137, 139, 144, "…", 3394, 3416, 3420, 3448, 3455]}, "(0, ζ, 0)": {"ζ = 0": [0, 0, 0, 51, 71, 86, 97, 98, 101, 109, 111, 124, 128, 128, 134, 140, 144, "…", 3412, 3422, 3430, 3431, 3473], "ζ = 1/2*": [28, 35, 62, 77, 84, 90, 96, 97, 108, 110, 115, 119, 123, 127, 136, "…", 3400, 3423, 3426, 3436, 3466], "ζ = 1": [35, 43, 73, 76, 76, 88, 88, 97, 109, 114, 126, 127, 130, 137, 139, 144, "…", 3394, 3416, 3420, 3448, 3455]}, "(0, 0, ζ)": {"ζ = 0": [0, 0, 0, 51, 71, 86, 98, 98, 101, 109, 111, 124, 128, 128, 134, 138, 144, "…", 3388, 3422, 3430, 3439, 3441], "ζ = 1/4*": [20, 25, 40, 50, 69, 84, 87, 94, 101, 111, 112, 121, 128, 134, 135, "…", 3387, 3423, 3429, 3439, 3439], "ζ = 1/2": [36, 36, 54, 54, 72, 72, 84, 84, 106, 106, 115, 115, 135, 135, 137, 137, 149, 149, 168, 168, 188, 188, 205, 205, 206, 206, 215, 215, 224, 224, "…", 3224, 3224, 3371, 3371, 3385, 3385, 3426, 3426, 3437, 3437]}}, "density_of_states": {"bin_width_cm-1": 200, "percent_of_modes": [18, 13, 10, 11, 13, 5, 5, 9, 6, 0, 0, 0, 0, 0, 0, 2, 6, 3]}, "mean_frequency_cm-1": 1001, "mean_frequency_by_element_cm-1": {"N": 732, "H": 1705, "Co": 191, "C": 910, "O": 467}, "debye_temperature_of_the_mean_frequency_K": 1921, "widest_gap_cm-1": 1501, "branch_groups": [{"branches": 38, "range_cm-1": [0, 320], "kinetic_energy_percent": {"O": 53, "C": 24, "Co": 14}}, {"branches": 2, "range_cm-1": [343, 369], "kinetic_energy_percent": {"O": 88}}, {"branches": 10, "range_cm-1": [379, 455], "kinetic_energy_percent": {"O": 43, "C": 33, "N": 10}}, {"branches": 2, "range_cm-1": [530, 542], "kinetic_energy_percent": {"C": 48, "O": 46}}, {"branches": 2, "range_cm-1": [565, 584], "kinetic_energy_percent": {"C": 46, "O": 36, "H": 13}}, {"branches": 8, "range_cm-1": [646, 715], "kinetic_energy_percent": {"H": 54, "C": 24, "N": 15}}, {"branches": 8, "range_cm-1": [749, 808], "kinetic_energy_percent": {"C": 53, "H": 29, "O": 18}}, {"branches": 8, "range_cm-1": [833, 878], "kinetic_energy_percent": {"H": 70, "O": 18}}, {"branches": 4, "range_cm-1": [953, 969], "kinetic_energy_percent": {"C": 47, "H": 32, "O": 20}}, {"branches": 2, "range_cm-1": [990, 992], "kinetic_energy_percent": {"H": 70, "C": 28}}, {"branches": 2, "range_cm-1": [999, 1002], "kinetic_energy_percent": {"H": 66, "C": 34}}, {"branches": 2, "range_cm-1": [1049, 1051], "kinetic_energy_percent": {"C": 82, "H": 14}}, {"branches": 4, "range_cm-1": [1155, 1167], "kinetic_energy_percent": {"H": 42, "C": 40, "N": 11}}, {"branches": 2, "range_cm-1": [1230, 1235], "kinetic_energy_percent": {"C": 51, "H": 30, "O": 17}}, {"branches": 2, "range_cm-1": [1317, 1320], "kinetic_energy_percent": {"H": 43, "C": 39, "N": 17}}, {"branches": 2, "range_cm-1": [1329, 1334], "kinetic_energy_percent": {"C": 45, "H": 41, "N": 13}}, {"branches": 4, "range_cm-1": [1417, 1438], "kinetic_energy_percent": {"C": 57, "O": 20, "H": 19}}, {"branches": 2, "range_cm-1": [1458, 1467], "kinetic_energy_percent": {"C": 59, "N": 17, "H": 14, "O": 11}}, {"branches": 2, "range_cm-1": [1475, 1481], "kinetic_energy_percent": {"C": 78, "O": 17}}, {"branches": 4, "range_cm-1": [1561, 1598], "kinetic_energy_percent": {"C": 71, "O": 22}}, {"branches": 4, "range_cm-1": [1614, 1639], "kinetic_energy_percent": {"C": 81}}, {"branches": 4, "range_cm-1": [1673, 1688], "kinetic_energy_percent": {"H": 92}}, {"branches": 2, "range_cm-1": [3189, 3189], "kinetic_energy_percent": {"H": 92}}, {"branches": 4, "range_cm-1": [3222, 3225], "kinetic_energy_percent": {"H": 92}}, {"branches": 8, "range_cm-1": [3367, 3473], "kinetic_energy_percent": {"H": 94}}], "zero_point_energy_meV_per_atom": 186.2, "vibrational_free_energy_meV_per_atom": {"50 K": 186, "100 K": 185, "200 K": 179, "298 K": 170, "600 K": 118, "1000 K": 9}, "vibrational_entropy_J_per_K_mol_atoms": {"50 K": 1.0, "100 K": 3.2, "200 K": 7.7, "298 K": 11.5, "600 K": 21.3, "1000 K": 30.8}, "isochoric_heat_capacity_J_per_K_mol_atoms": {"50 K": 2.0, "100 K": 4.7, "200 K": 8.3, "298 K": 11.1, "600 K": 16.8, "1000 K": 20.3}, "isochoric_specific_heat_at_298_K_J_per_g_K": 0.937, "mean_on_site_force_constant_N_per_m": {"N": 624, "H": 249, "Co": 172, "C": 819, "O": 467}, "rms_displacement_along_one_axis_at_298_K_Å": {"N": 0.117, "H": 0.181, "Co": 0.109, "C": 0.117, "O": 0.144}, "rms_displacement_along_one_axis_at_0_K_Å": {"N": 0.059, "H": 0.134, "Co": 0.046, "C": 0.06, "O": 0.071}, "rms_displacement_by_axis_at_298_K_Å": {"N": {"a": 0.097, "b": 0.086, "c": 0.156}, "H": {"a": 0.173, "b": 0.149, "c": 0.214}, "Co": {"a": 0.098, "b": 0.091, "c": 0.131}, "C": {"a": 0.093, "b": 0.097, "c": 0.15}, "O": {"a": 0.127, "b": 0.123, "c": 0.177}}}, "structure": {"cell": {"a": 9.773, "b": 11.949, "c": 7.216, "beta": 105.64}, "sites": [["N", "4e", 0, 0.1544, 0.25], ["H", "4e", 0, 0.8301, 0.25], ["H", "8f", 0.0656, 0.3966, 0.6109], ["H", "8f", 0.1132, 0.2718, 0.5975], ["H", "8f", 0.2029, 0.1454, 0.2187], ["Co", "4e", 0, 0.3354, 0.25], ["C", "4e", 0, 0.9208, 0.25], ["C", "8f", 0.1141, 0.0966, 0.2357], ["C", "8f", 0.1201, 0.0198, 0.7401], ["C", "8f", 0.2459, 0.4224, 0.2643], ["O", "8f", 0.0358, 0.3252, 0.5451], ["O", "8f", 0.1306, 0.4764, 0.2215], ["O", "8f", 0.253, 0.1796, 0.6908]], "relaxed_in": "r²SCAN+rVV10", "starting_structure": "a measured one from the Crystallography Open Database"}, "ground_state": {"method": "r²SCAN+rVV10", "program": "dft", "energy_above_hull_meV_per_atom": 146, "magnetic_order": "antiferromagnetic"}, "notes_on_the_results": {"notes": ["The zone's boundary is listed only where a wave doubles the cell. The softest mode there has 56% of its kinetic energy on O, 21% on Co and 17% on C. O moves furthest.", "The forces are those of its calculated antiferromagnetic order at 0 K."]}, "run_times": {"this_property": ["r²SCAN+rVV10 single point, 304 runs (spin-polarised): from 23 s (44 atoms, 64 k-points) to 3.8 min (88 atoms, 32 k-points) on 16 vCPUs, summing to 8.4 h.", "PBEsol+U single point, 2 runs (44 atoms, 24 k-points, spin-polarised): 16 to 24 s each on 16 vCPUs (Intel Xeon).", "PBEsol+U search for the lowest filling of the orbitals (44 atoms, 8 k-points, spin-polarised, light settings): 41 s on 4 vCPUs (Intel Xeon).", "PBEsol+U relaxation, 3 runs (44 atoms, spin-polarised): from 15 s (3×3×3 k-mesh, 2 steps) to 70 s (96 k-points, 2 steps) on 16 vCPUs, summing to 1.8 min.", "PBEsol+U single point with band energies, 3 runs (44 atoms, 96 k-points, spin-polarised): from 52 s (bands at 20 k-points) to 2.2 min (bands at 75 k-points) on 16 vCPUs (Intel Xeon), summing to 4.8 min.", "PBEsol+U DFPT permittivity and Born charges with their ground state (44 atoms, 45 k-points, further k-points of its own for the field's response, spin-polarised): 2.4 min on 16 vCPUs (AMD EPYC).", "phonopy, phonon spectrum and thermal properties from given force constants (44 atoms): 21 s on 4 vCPUs (AMD EPYC).", "phonopy, phonon density of states from given force constants (44 atoms): 9 s on 4 vCPUs (AMD EPYC).", "phonopy, phonon dispersion from given force constants (44 atoms): 3 s on 4 vCPUs (AMD EPYC).", "Together these used 137 vCPU-hours."]}}